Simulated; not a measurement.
{"formula": "NaS2", "space_group": "I-42d", "property": "point defect", "of": {"defect": "Br on S's site", "site": ["S", "16e", 0.0325, 0.2531, 0.2968]}, "method": {"name": "r²SCAN supercell at one k-point, searched from several starting structures in PBEsol, corrected for its size, and set against HSE06's band edges", "program": "VASP 6.6.1, with our DFT code for the band edges and the permittivity, and pydefect 0.10.1 for the correction", "known_error": "Twenty donors' levels were 0.15 eV from measured ones on average, but the seven deeper than 0.1 eV were 0.4 off and the worst 1.4, and localised holes were up to 0.8 eV too deep; formation energies were 0.5 eV off for Schottky and Frenkel pairs, nearly all in halides, and a like calculation of neutral oxygen vacancies was 0.8 eV off."}, "notes": ["Charges from +1 to −1 were calculated, in a supercell of 48 atoms whose images lie 9.6 Å apart. There, at one mean-value k-point, away from Γ, VASP relaxed twelve defect structures with PBEsol, and then, with r²SCAN, the best at each charge that the defect held. A relaxation stops, often at its first step in the second functional, once it is predicted to gain under 4 meV more in the first or 8 meV in the second, and that gain is counted. One that runs out of steps may have up to 50 meV left. The size correction (after Kumagai and Oba) uses a static permittivity of 8.0 to 8.7 by axis. Of two sites it is on the one that is lowest at a charge of +1, by 0.41 eV in PBEsol. Its other charges were started only there, and on another site its levels may differ.", "The remaining notes are on the crystal's structure and ground state.", "The gap in r²SCAN is typically 20 to 30% too narrow, by our tests."], "caution": "Some of these results are doubtful; see the notes after them.", "structure": {"cell": {"a": 9.622, "c": 11.714}, "sites": [["Na", "8c", 0, 0, 0.1747], ["Na", "8d", 0.2708, 0.25, 0.125], ["S", "16e", 0.0325, 0.2531, 0.2968], ["S", "16e", 0.1171, 0.6468, 0.6483]], "relaxed_in": "r²SCAN", "starting_structure": "a measured one from the Crystallography Open Database"}, "values": {"host_band_gap_eV": 3.09, "stable_charges": [1, 0, -1], "transition_levels": [{"charges": "+1/0", "above_valence_band_eV": null, "below_conduction_band_eV": null}, {"charges": "0/-1", "above_valence_band_eV": 1.69, "below_conduction_band_eV": 1.41, "kind": "hole localised at the defect"}], "formation_energy_with_fermi_level_at_valence_band_top_eV": {"+1": 0.55, "0": 0.65, "-1": 2.34}, "formation_energy_with_fermi_level_in_mid_gap_eV": 0.65, "growth_for_these_energies": {"favours_the_defect": "most", "chemical_potentials_from_elements_at_0_K_eV": {"Br": -1.51, "S": -0.01}, "in_equilibrium_with": ["solid Na₂S₅ from the Materials Project", "solid NaBr from the Materials Project"]}, "unpaired_electrons": {"+1": 0, "0": 1, "-1": 0}, "capture_of_a_carrier": {"charge_before": 0, "captures": "electron", "zero_phonon_line_eV": 1.4, "relaxation_energy_eV": 0.46, "mean_phonon_energy_meV": 41, "huang_rhys_factor": 11.2, "classical_barrier_to_nonradiative_capture_eV": 0.47, "emission_peak_if_radiative_eV": 0.94, "emission_width_at_300_K_eV": 0.4}}, "ground_state": {"method": "r²SCAN", "program": "our DFT code", "energy_above_hull_meV_per_atom": 0, "magnetic_order": "none"}, "notes_on_the_results": {"notes": ["Aligned by the mean electrostatic potential, HSE06's valence-band top lies 0.46 eV below r²SCAN's, and its conduction-band bottom 0.33 eV above r²SCAN's, whose gap is 2.31 eV with the supercell's settings. Unless it is said below, a deep level stays put while those edges move, so its depth changes by that edge's shift.", "The level (+1/0) isn't settled, since if the localised hole comes out too deep, it comes out too near the valence band. The crossing (+1/−1) doesn't depend on that, and lies 0.89 eV above the valence-band top. At the level (0/−1) the hole is localised on a bonded pair of S that were 2.05 Å apart. Its energy is taken from the orbital that it empties, in the distorted cell with that orbital filled, since r²SCAN would spread it out, and moves with the valence-band top from r²SCAN to HSE06.", "At a charge of +1, it has 1 S at 2.55 Å and 2 Na at 2.88 to 2.95 Å, where S had 1 S at 2.08 Å and 2 Na at 2.83 to 2.88 Å, and lies 0.3 Å off the site. At a charge of −1, it has 5 Na at 2.79 to 3.10 Å, where S had 1 S at 2.08 Å and 4 Na at 2.83 to 3.05 Å (of which 1 S is now 3.54 Å away), and lies 0.4 Å off the site, and one S atom has moved 1.2 Å away from the defect's site. At a charge of 0 the defect has the localised hole. It is shared by two S that were already bonded, and hold 39% and 34% of its orbital. Their bond shortens from 2.05 to 1.96 Å. The first S's 2 bonds to Na, of 2.88 to 3.24 Å, lengthen by between 0.11 and 0.21 Å.", "At a charge of 0 the defect can capture an electron from the conduction-band bottom, which frees 1.40 eV. The atoms then move, by 2.9 amu^½ Å in mass-weighted distance, and give 0.46 eV to phonons, so the emission peaks at 0.94 eV. Of that relaxation, 0.18 eV is the correction for the cell's size, mostly for the ions' polarisation beyond it. The motion and its forces are only those within the cell. By the forces that set off that motion, the phonons' mean energy is 41 meV, and so the Huang–Rhys factor is 11. That makes the band 0.33 eV wide at half its height in the cold, and 0.40 eV at 300 K. The two states' parabolas cross 0.47 eV up, which is the classical barrier to capture without light. Any error in HSE06's gap passes into these energies. Stiff modes rule the phonons' mean energy, so the Huang–Rhys factor is a lower bound. The electron is taken from its band's edge, though by this method it first traps itself in this crystal, by 0.69 eV, which would lower the zero-phonon line by as much. In our tests in GaN, this method's emission peaks were 0.15 to 0.9 eV too low.", "By this method a hole also traps itself in the perfect crystal, by 0.40 eV, so no more than the rest of its depth binds it to the defect.", "These numbers aren't settled, and are only for information. Counted from the valence-band top, the runs put the level (+1/0) at 0.10 eV.", "Br₂ is taken as no richer than at 1000 K and 1 bar, and all else is at 0 K. With the Fermi level less than 0.76 eV below the conduction-band bottom its energy is below zero, so it would form until it had pushed the Fermi level back. The supercell's shape and volume were held, and the strain around this Br reaches its images, so the formation energies may be too high or too low.", "Only the nearest neighbours are listed, so longer bonds may be left out. HSE06 often makes so wide a gap too narrow, by a few tenths of an eV or, in the widest, by over 2 eV, so levels may lie further from one edge or both than is given, and one just inside the true gap may be missed. The edges' error also passes into the formation energies of charged states, and of those with a shallow or localised carrier."]}, "run_times": {"this_property": ["Our DFT code, r²SCAN single point (24 atoms, 16 k-points): 11 s on 4 vCPUs (Intel Xeon).", "Our DFT code, HSE06 single point with band energies (24 atoms, 16 k-points, bands at 5 k-points): 3.3 min on 16 vCPUs (Intel Xeon).", "Our DFT code, r²SCAN single point with band energies (24 atoms, 45 k-points, bands at 4 k-points): 13 s on 4 vCPUs (Intel Xeon).", "Our DFT code, r²SCAN DFPT Γ-point phonons, permittivity and Born charges with their ground state (24 atoms, 3×3×3 k-mesh, further k-points of its own for the field's response): 56 s on 16 vCPUs (Intel Xeon).", "pydefect, finite-size charge corrections, 24 runs: 2 to 3 s each on 4 vCPUs (Intel Xeon), summing to 52 s.", "Its runs, timed or not, include those on the perfect crystal, and any on an element, but not those behind its hull of competing phases."]}}